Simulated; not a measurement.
{"formula": "Ba(VO)2(PO4)2", "space_group": "P2_1/c", "property": "dielectric response", "method": {"name": "r²SCAN+U (U = 1 eV on V) finite displacements for the vibrations and the Born charges, by forces and Berry phases, and HSE06 perturbation theory for the electronic permittivity, at 0 K, in its magnetic order", "program": "dft", "known_error": "In our tests of this method on magnetic insulators in which HSE06 gave a value, most of them with a U, the electronic permittivity was typically 5% from the measured one (12 crystals, whose mean errors reached 10%), and the static one typically 7% (15, many measured at room temperature, whose mean errors reached 21%)."}, "notes": ["Perturbation theory here doesn't take r²SCAN with spin, so the electronic permittivity is HSE06's, on the same structure.", "The indices and the reflectance, at normal incidence, hold well below the gap and above the vibrations, and the polarisability is by Clausius and Mossotti's relation. A single permittivity is a mean over directions, and the single index and the reflectance follow from the mean electronic permittivity. The principal indices are listed lowest first, and the birefringence is their spread.", "Tensors have x along a and y in the plane of a and b, and a Born tensor is that of the atom at its site's listed position, with a row for each direction of the field. An element's sites are numbered in the structure's order.", "The listed frequencies are harmonic, at Γ and transverse, with each degenerate set given once. Stability away from Γ wasn't calculated.", "The remaining notes are on the crystal's structure and ground state.", "r²SCAN+U can choose the wrong magnetic order, or give one to a crystal that really has none.", "A U can give moments to a compound with one d electron that really has none, as it does the metal SrVO₃, and VO₂, whose ions really pair."], "structure": {"cell": {"a": 5.238, "b": 9.218, "c": 16.266, "beta": 92.77}, "sites": [["Ba", "4e", -0.0026, 0.2037, 0.1825], ["V", "4e", 0.1224, 0.684, 0.5639], ["V", "4e", 0.4567, 0.048, 0.3419], ["P", "4e", 0.3805, 0.094, 0.8299], ["P", "4e", 0.3885, 0.2031, 0.5255], ["O", "4e", 0.1368, 0.0713, 0.8779], ["O", "4e", 0.1511, 0.1958, 0.0248], ["O", "4e", 0.1698, 0.6708, 0.117], ["O", "4e", 0.1952, 0.5223, 0.8027], ["O", "4e", 0.347, 0.5152, 0.2585], ["O", "4e", 0.3553, 0.7141, 0.4728], ["O", "4e", 0.3614, 0.1042, 0.4512], ["O", "4e", 0.3739, 0.5569, 0.6195], ["O", "4e", 0.3746, 0.1239, 0.6091], ["O", "4e", 0.3907, 0.2506, 0.2958]], "relaxed_in": "r²SCAN+U (U = 1 eV on V)", "starting_structure": "a measured one from the Crystallography Open Database"}, "values": {"static_permittivity": 8.76, "electronic_permittivity": 3.09, "ionic_permittivity": 5.67, "refractive_index": 1.76, "principal_refractive_indices": [1.735, 1.746, 1.793], "birefringence": 0.058, "reflectance_below_the_gap": 0.076, "electronic_polarisability_Å3_per_formula_unit": 19.2, "static_permittivity_tensor": [[9.22, 0, 0.85], [0, 8.42, 0], [0.85, 0, 8.65]], "electronic_permittivity_tensor": [[3.13, 0, 0.08], [0, 3.01, 0], [0.08, 0, 3.13]], "born_charges_e": [{"site": "Ba", "mean": 2.89, "tensor": [[2.69, -0.08, 0.04], [0.21, 2.98, -0.12], [0.05, -0.39, 2.99]]}, {"site": "V1", "mean": 3.45, "tensor": [[4.23, 0.29, 0.23], [0.17, 2.84, -0.32], [0.1, -0.18, 3.27]]}, {"site": "V2", "mean": 3.86, "tensor": [[3.35, -0.08, 0.26], [0, 3.92, 0.6], [0.36, -0.07, 4.3]]}, {"site": "P1", "mean": 3.93, "tensor": [[4.31, -0.1, -0.14], [0.24, 3.73, 0.47], [0.16, 0.47, 3.74]]}, {"site": "P2", "mean": 3.95, "tensor": [[4.32, -0.45, 0.05], [0.12, 3.43, -0.37], [-0.19, -0.36, 4.1]]}, {"site": "O1", "mean": -2.01, "tensor": [[-2.82, 0.25, 1.0], [0.25, -1.6, -0.43], [0.92, -0.29, -1.6]]}, {"site": "O2", "mean": -2.02, "tensor": [[-2.73, -0.81, -0.55], [-0.68, -1.36, -0.09], [-0.52, -0.15, -1.96]]}, {"site": "O3", "mean": -1.26, "tensor": [[-1.14, 0.51, -0.3], [0.47, -1.57, 0.67], [-0.26, 0.61, -1.08]]}, {"site": "O4", "mean": -1.57, "tensor": [[-1.92, 0.66, -0.61], [0.65, -1.53, 0.26], [-0.74, 0.24, -1.24]]}, {"site": "O5", "mean": -2.02, "tensor": [[-1.55, -0.02, 0.63], [0.09, -1.89, 1.02], [0.51, 0.8, -2.61]]}, {"site": "O6", "mean": -1.82, "tensor": [[-2.54, -0.58, 0.45], [-0.7, -1.2, 0.13], [0.58, 0.19, -1.71]]}, {"site": "O7", "mean": -1.78, "tensor": [[-1.09, 0.21, 0.25], [0.12, -1.46, -0.83], [0.29, -0.83, -2.78]]}, {"site": "O8", "mean": -1.81, "tensor": [[-2.48, 0.17, -0.91], [0.33, -1.41, 0.38], [-0.91, 0.22, -1.54]]}, {"site": "O9", "mean": -1.95, "tensor": [[-1.36, 0.61, -0.16], [0.43, -2.05, 0.87], [-0.05, 1.15, -2.44]]}, {"site": "O10", "mean": -1.84, "tensor": [[-1.27, 0.18, -0.22], [0.17, -2.84, -0.1], [-0.29, 0.15, -1.42]]}], "infrared_active_frequencies_cm-1": [47, 60, 66, 67, 80, 90, 97, 97, 110, 118, 122, 137, 143, 154, 154, 160, 165, 182, 186, 189, 201, 207, 228, 234, 242, 246, 249, 253, 265, 266, 276, 279, 281, 298, 299, 318, 321, 335, 338, 356, 357, 377, 386, 390, 391, 402, 406, 427, 437, 459, 469, 475, 478, 483, 500, 521, 526, 562, 566, 583, 589, 608, 610, 639, 644, 674, 675, 936, 947, 953, 955, 977, 979, 985, 987, 993, 996, 998, 1009, 1017, 1024, 1026, 1057, 1058, 1069, 1163, 1195], "permittivity_that_each_adds": [0.4, 0.48, 0.0, 0.23, 0.08, 0.81, 0.17, 0.13, 0.29, 0.18, 0.01, 0.06, 0.1, 0.0, 0.0, 0.03, 0.02, 0.0, 0.02, 0.0, 0.01, 0.0, 0.03, 0.0, 0.02, 0.0, 0.01, 0.0, 0.02, 0.0, 0.03, 0.01, 0.0, 0.0, 0.02, 0.12, 0.03, 0.02, 0.0, 0.2, 0.26, 0.04, 0.15, 0.1, 0.0, 0.05, 0.09, 0.0, 0.25, 0.2, 0.01, 0.02, 0.11, 0.0, 0.01, 0.01, 0.01, 0.03, 0.0, 0.0, 0.01, 0.01, 0.01, 0.03, 0.03, 0.0, 0.01, 0.12, 0.02, 0.01, 0.03, 0.01, 0.01, 0.12, 0.0, 0.04, 0.07, 0.04, 0.0, 0.06, 0.07, 0.0, 0.01, 0.02, 0.05, 0.03, 0.0], "other_optical_frequencies_cm-1": [53, 54, 62, 70, 74, 82, 84, 91, 92, 106, 108, 110, 129, 134, 139, 140, 148, 152, 175, 177, 187, 190, 194, 209, 210, 211, 224, 225, 239, 246, 253, 268, 271, 273, 293, 294, 304, 307, 312, 328, 335, 337, 354, 363, 371, 373, 390, 399, 400, 407, 418, 442, 452, 459, 475, 478, 483, 486, 545, 549, 559, 567, 581, 582, 610, 613, 628, 642, 676, 677, 945, 945, 947, 949, 978, 981, 985, 990, 994, 996, 1001, 1005, 1016, 1016, 1025, 1065, 1072, 1098, 1137, 1146], "highest_polar_longitudinal_frequency_cm-1": 1201}, "ground_state": {"method": "r²SCAN+U", "program": "dft", "energy_above_hull_meV_per_atom": 6, "magnetic_order": "antiferromagnetic"}, "notes_on_the_results": {"notes": ["Of the 5.67 that the ions add to the mean permittivity, 0.81 comes from the vibration at 90 cm⁻¹ (kinetic energy 48% Ba and 36% O) and 0.48 from that at 60 cm⁻¹ (68% Ba and 17% O). The lowest vibration that adds 0.1 or more is at 47 cm⁻¹ (48% O, 33% Ba and 13% V), and adds 0.40. The polar vibrations' mean frequency, weighted by what each adds and taken over inverse squares, is 100 cm⁻¹.", "The lowest optical vibration's kinetic energy is 48% O, 33% Ba and 13% V, and the highest one's 65% O and 34% P.", "The structure's symmetry forbids piezoelectricity.", "For comparison, the crystal was relaxed again and calculated wholly in PBEsol, with a U of 2.4 eV on V. Its volume there is 0.8% smaller. Its gap on the k-mesh is then 2.13 eV. That gives a mean electronic permittivity of 3.50 and a static one of 9.75, with the lowest vibration at 46 cm⁻¹. That relaxation, and any run in PBEsol with phonons or Berry phases, count in this record's times, but not in its values."]}, "run_times": {"this_property": ["r²SCAN+U finite-difference Γ-point phonons with their ground state (120 atoms, 12 k-points, spin-polarised): 1.9 h on 16 vCPUs (AMD EPYC).", "r²SCAN+U single point with Berry-phase polarisation, 91 runs (120 atoms, 24 k-points, spin-polarised): 83 s to 11 min each on 16 vCPUs, summing to 7.8 h.", "HSE06 single point (120 atoms, 4 k-points, spin-polarised): 57 min on 32 vCPUs (Intel Xeon).", "HSE06 DFPT permittivity and Born charges with their ground state (120 atoms, 4 k-points, further k-points of its own for the field's response, spin-polarised): 71 min on 32 vCPUs (Intel Xeon).", "PBEsol+U single point (120 atoms, 8 k-points, spin-polarised): 1.8 min on 4 vCPUs (Intel Xeon 6975P-C).", "PBEsol+U single point, 2 runs (120 atoms, spin-polarised): 38 s (8 k-points) and 43 s (24 k-points) on 16 vCPUs (AMD EPYC).", "PBEsol+U search for the lowest filling of the orbitals (120 atoms, 4 k-points, spin-polarised, light settings): 4.8 min on 4 vCPUs (Intel Xeon 6975P-C).", "PBEsol+U relaxation (120 atoms, 8 k-points, spin-polarised, 7 steps): 8 s on one H100 GPU.", "PBEsol+U single point with band energies (120 atoms, 24 k-points, bands at 38 k-points, spin-polarised): 2.4 min on 16 vCPUs (AMD EPYC).", "PBEsol+U single point with band energies (120 atoms, 24 k-points, bands at 36 k-points, spin-polarised): 11 s on one H100 GPU.", "PBEsol+U DFPT Γ-point phonons, permittivity and Born charges with their ground state (120 atoms, 12 k-points, further k-points of its own for the field's response, spin-polarised): 53 min on 16 vCPUs (AMD EPYC).", "Together these used 240 vCPU-hours and 19 s of an H100."]}}